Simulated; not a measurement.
{"formula": "Lu2PuO6", "space_group": "Immm", "property": "relaxed structure and formation energy", "method": {"name": "r²SCAN", "program": "dft", "known_error": "On compounds of Pa to Cm in our tests, with or without rVV10, it missed over 50 measured formation enthalpies by 0.07 to 0.08 eV per atom and 147 volumes by 2.2% on average."}, "notes": ["A learned potential took the relaxation's first steps, and DFT finished it. No distortion of lower symmetry was looked for, except any that an order of spins or orbitals brings, so the crystal may be unstable against one.", "The values with spin–orbit coupling rest on a further run, with no atom moved and the spins started along c. All the others leave it out. With Pa to Cm we haven't tested the coupling's effect on the formation energy against measurement, and it can differ much between functionals and between programs.", "The hull is built from a list of measured and predicted phases of these elements, in the same method. Most of those were relaxed by a learned potential and then loosely by DFT, which in a few left the potential's cell as it was.", "In our tests the cohesive energies of Th to Cm missed by up to 1 eV per atom.", "The density takes Pu's mass number as 244.", "A label such as O1 counts that element's sites, in the structure's order.", "Our list of phases has no other structure of this formula, so none was compared.", "A partly filled 5f shell has several states in r²SCAN, and a calculation can end in one that is up to 0.1 eV per atom above the lowest, with another gap and another ranking of the magnetic orders.", "The moments on plutonium are the spins alone, without the orbital moment, which opposes the spin and is usually as large or larger. The real moments on plutonium, and their order, may be quite different, or they may vanish.", "Plutonium has no stable isotope, so this crystal is radioactive.", "Its gap is called direct or indirect in the zone of the magnetic cell, which is twice as large as the crystal's primitive cell and folds its bands. r²SCAN puts the filled 5f levels of plutonium too high and the empty ones too low, so the real gap may be much wider than r²SCAN's, as it was by 1.5 to 2 eV in our tests of three dioxides.", "r²SCAN can choose the wrong magnetic order, or give one to a crystal that really has none."], "caution": "Some of these results are doubtful; see the notes after them.", "structure": {"cell": {"a": 3.815, "b": 5.247, "c": 10.774}, "sites": [["Lu", "4i", 0, 0, 0.3353], ["Pu", "2a", 0, 0, 0], ["O", "4h", 0, 0.2643, 0.5], ["O", "8l", 0, 0.2446, 0.1582]], "relaxed_in": "r²SCAN", "before_relaxation": {"source": "a guess, made by putting other elements into a structure that a learned potential had relaxed, and scaling its cell", "space_group": "Immm", "cell": {"a": 3.918, "b": 5.451, "c": 11.225}, "sites": [["Lu", "4i", 0, 0, 0.3354], ["Pu", "2a", 0, 0, 0], ["O", "4h", 0, 0.2713, 0.5], ["O", "8l", 0, 0.2406, 0.1545]]}}, "values": {"formation_energy_eV_per_atom": -3.337, "energy_above_hull_meV_per_atom": 45, "cohesive_energy_eV_per_atom": 6.55, "band_gap_eV": 0.41, "gap_is_direct": false, "least_direct_gap_eV": 0.55, "density_g_per_cm3": 10.62, "volume_Å3_per_atom": 11.98, "magnetic_order": "antiferromagnetic", "kind_of_order_is_decided_in_this_method": false, "net_moment_μB_per_formula_unit": 0.0, "formation_energy_with_spin_orbit_eV_per_atom": -3.38, "band_gap_with_spin_orbit_eV": 0.39, "dimensions_of_bonding": 3, "is_polar": false, "nearest_neighbours_Å": {"Pu–O": 2.13, "Lu–O": 2.25}, "neighbours": {"Lu": "8 O (2 at 2.25, 2 at 2.30 and 4 at 2.33 Å) [LuO₈ cube]", "Pu": "8 O (4 at 2.13 and 4 at 2.27 Å) [PuO₈ cube]", "O1": "2 Lu at 2.25 Å and 2 Pu at 2.27 Å", "O2": "1 Pu at 2.13 Å and 3 Lu (1 at 2.30 and 2 at 2.33 Å)"}, "shortest_distances_of_other_pairs_Å": {"Lu–Lu": 3.55, "Lu–Pu": 3.61, "Pu–Pu": 3.82}, "lowest_mixture_of_other_formulas": [{"formula": "Lu6PuO12", "space_group": "R-3", "share_of_atoms": 0.503, "formation_energy_eV_per_atom": -3.651, "structure_is_by_analogy": true}, {"formula": "Lu3Pu4O14", "space_group": "C2/m", "share_of_atoms": 0.444, "formation_energy_eV_per_atom": -3.478, "structure_is_by_analogy": true}, {"formula": "O2", "space_group": "C2/m", "share_of_atoms": 0.053, "formation_energy_eV_per_atom": -0.028, "structure_is_from": "the Materials Project"}], "energy_above_that_mixture_meV_per_atom": 45}, "notes_on_the_results": {"notes": ["Through its 8 O, Lu shares edges with 7 Lu and 5 Pu. Through its 8 O, Pu shares edges with 10 Lu and 2 Pu.", "The formation energy is relative to hcp Lu (ferromagnetic in r²SCAN, unlike the real metal; the moments lower that metal by about 25 meV per Lu atom), distorted δ-Pu (not its usual form, antiferromagnetic in r²SCAN, unlike the real metal) and O₂ molecules.", "The magnetic order is undecided, since the lowest states are too close to rank with confidence.", "The gap depends on the order: in r²SCAN and on the same k-points, another state, with a net moment of 2.0 μB per formula unit, has a gap that is 0.21 eV narrower.", "Spin–orbit coupling changes the gap by at most a third, and on average narrows the direct gaps by under a third of the least one, so the bands are taken not to be inverted by it."]}, "run_times": {"relaxation_and_ground_state": ["The learned potential PET-OMat, first guess at the structure, which DFT may not use (9 atoms): 6 s on 4 vCPUs (AMD EPYC).", "r²SCAN single point, 11 runs: from 29 s (9 atoms, 96 k-points, spin-polarised) to 98 s (18 atoms, 80 k-points, spin-polarised, light settings) on 4 vCPUs (Intel Xeon), summing to 8.7 min.", "r²SCAN single point, 15 runs (spin-polarised): from 9 s (18 atoms, 120 k-points, light settings) to 9.1 min (36 atoms, 60 k-points, light settings) on 16 vCPUs, summing to 31 min.", "r²SCAN relaxation (9 atoms, 200 k-points, spin-polarised, 8 steps): 27 s on 16 vCPUs (AMD EPYC).", "r²SCAN single point with band energies, 4 runs (18 atoms, spin-polarised): from 26 s (240 k-points, bands at 31 k-points) to 92 s (240 k-points, bands at 179 k-points) on 16 vCPUs, summing to 3.9 min.", "r²SCAN+SOC single point with band energies, 2 runs (18 atoms, 64 k-points): 5.2 min (bands at 13 k-points) and 13 min (with a search for the band edges over many further k-points) on 16 vCPUs (Intel Xeon).", "Together these used 15 vCPU-hours."]}}